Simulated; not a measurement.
{"formula": "C18H20B2F6MnN12Sb", "space_group": "P-1", "property": "Bader charges", "method": {"name": "r²SCAN+rVV10, with Bader's analysis of the density", "program": "our DFT code", "known_error": "In our tests on over 100 crystals, our DFT code's and VASP's mean charges of an element differed by 0.01 e in the median, and by about 0.3 e at most, in perchlorates, where our DFT code's match a calculation with all the electrons."}, "notes": ["Sites are numbered by element in the order of the structure's list, and are given only where an element's atoms differ by 0.05 e or more.", "A Bader charge is not an oxidation state: in a salt it's usually smaller, and in an alloy it also counts how the atoms share the space.", "Our own script averages the atoms' charges, and gives any maximum of the density on a bond between two like atoms of a non-metal or metalloid to those atoms.", "The values leave out spin–orbit coupling.", "The remaining notes are on the crystal's structure and ground state.", "Without a U, the gap in r²SCAN+rVV10 of a compound with moments on an open d shell can be several times too narrow.", "r²SCAN+rVV10 can choose the wrong magnetic order, or give one to a crystal that really has none."], "caution": "The crystal's structure or ground state is in some doubt; see the notes after the results.", "structure": {"cell": {"a": 7.385, "b": 8.658, "c": 9.874, "alpha": 99.71, "beta": 91.84, "gamma": 107.48}, "sites": [["Mn", "1a", 0, 0, 0], ["Sb", "1g", 0, 0.5, 0.5], ["B", "2i", 0.1395, 0.9076, 0.2664], ["C", "2i", 0.1498, 0.7108, 0.9141], ["C", "2i", 0.1966, 0.1326, 0.641], ["C", "2i", 0.2222, 0.6063, 0.9761], ["C", "2i", 0.2233, 0.6599, 0.1168], ["C", "2i", 0.3231, 0.2968, 0.1508], ["C", "2i", 0.3343, 0.0774, 0.8203], ["C", "2i", 0.3686, 0.1213, 0.692], ["C", "2i", 0.3996, 0.2, 0.3287], ["C", "2i", 0.4472, 0.3396, 0.2695], ["N", "2i", 0.0703, 0.0975, 0.7343], ["N", "2i", 0.1099, 0.8206, 0.0112], ["N", "2i", 0.1533, 0.0632, 0.8453], ["N", "2i", 0.1567, 0.7893, 0.1358], ["N", "2i", 0.2074, 0.142, 0.1393], ["N", "2i", 0.2554, 0.0831, 0.2494], ["H", "2i", 0.1226, 0.7125, 0.8066], ["H", "2i", 0.1554, 0.1651, 0.5465], ["H", "2i", 0.1929, 0.8733, 0.3696], ["H", "2i", 0.2623, 0.5039, 0.9231], ["H", "2i", 0.2639, 0.6151, 0.2049], ["H", "2i", 0.3108, 0.3663, 0.0723], ["H", "2i", 0.4289, 0.0559, 0.8955], ["H", "2i", 0.461, 0.1768, 0.4206], ["H", "2i", 0.4426, 0.5458, 0.6923], ["H", "2i", 0.5005, 0.1435, 0.6439], ["F", "2i", -0.0016, 0.2917, 0.4005], ["F", "2i", 0.0995, 0.4515, 0.6613], ["F", "2i", 0.251, 0.5963, 0.4532]], "relaxed_in": "r²SCAN+rVV10", "starting_structure": "a measured one from the Crystallography Open Database"}, "values": {"mean_charges_e": {"Mn": 1.63, "Sb": 3.39, "B": 2.19, "C": 0.3, "N": -0.94, "H": 0.04, "F": -0.73}, "charges_of_unlike_sites_e": {"C1": 0.46, "C2": 0.46, "C3": 0.0, "C4": 0.44, "C5": 0.46, "C6": 0.47, "C7": -0.02, "C8": 0.45, "C9": 0.01, "N1": -1.06, "N2": -0.84, "N3": -0.82, "N4": -1.06, "N5": -0.82, "N6": -1.06, "H1": 0.15, "H2": 0.14, "H3": -0.61, "H4": 0.08, "H5": 0.13, "H6": 0.09, "H7": 0.1, "H8": 0.12, "H9": 0.12, "H10": 0.09}, "mean_basin_volumes_Å3": {"Mn": 7.7, "Sb": 8.2, "B": 1.9, "C": 11.1, "N": 10.9, "H": 6.7, "F": 16.5}}, "ground_state": {"method": "r²SCAN+rVV10", "program": "our DFT code", "energy_above_hull_meV_per_atom": 276, "magnetic_order": "ferromagnetic", "kind_of_order_is_decided_in_this_method": false}, "notes_on_the_results": {"notes": ["The remaining notes are on the crystal's structure and ground state.", "Its volume ends 5% smaller than in the measured structure from which it began. The calculation leaves out thermal and zero-point expansion.", "The magnetic order is undecided, since the lowest states are too close to rank with confidence. The spins lie 7.4 Å or more apart and hardly couple, so they would be paramagnetic at all but the lowest temperatures.", "The gap depends on the order: in r²SCAN+rVV10 and on the same k-points, another state, with opposed spins and no net moment, has a gap that is 0.09 eV wider."]}, "run_times": {"this_property": ["Our DFT code, r²SCAN+rVV10 single point with Bader charges (60 atoms, 80 k-points, spin-polarised): 3.5 min on 16 vCPUs (Intel Xeon)."]}}